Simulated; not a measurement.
{"formula": "Nb4NiC2", "space_group": "Cmcm", "property": "orbital make-up of the electronic states", "method": {"name": "r²SCAN, with Löwdin's projections of the states", "program": "our DFT code", "known_error": "In our tests on 61 crystals, our DFT code and VASP agreed within 0.05 eV on a centre and 1 point on a share nine times in ten, but another choice of orbitals often changes a share by 10 to 60% of itself, and typically moves a centre by 0.1 eV, or by 0.3 for an early metal's d and 0.7 for a metal's p."}, "notes": ["Our DFT code projects the states on free atoms' orbitals, made orthogonal by Löwdin's method, and our own script averages over energy, so counts and shares are approximate.", "A shell's centre is the mean energy of the middle 80% of its filled states, over all its element's atoms, and its marks are the means around their 10% and 90% points. Its count includes its share of the bonds, so a formally empty shell has one too.", "Energies are from the Fermi level, and states are counted down to −12 eV, or −17 for Nb 4d and C 2p. A shell may have gaps between its marks, so its centre is a mean and needn't be a level. Weight in a distant band can pull a mark far out, and the centre too.", "Densities of states are of both spins, and are converged to about 5%, except beside narrow peaks and in dips. Those at the Fermi level are averaged over about 0.1 eV, so beside a steep edge they take in its tail.", "The rest of the states lies in shells that aren't named, such as most elements' outer s, or in no orbital, as between the atoms. Most metals' empty p shells aren't projected on, so their neighbours' counts and shares take in part of that weight."], "values": {"filled_shells": {"Nb 4d": {"electrons_per_atom": 4.1, "centre_eV": -3.06, "lower_mark_eV": -7.0, "upper_mark_eV": -0.7}, "Ni 3d": {"electrons_per_atom": 8.7, "centre_eV": -2.46, "lower_mark_eV": -3.5, "upper_mark_eV": -0.9}, "C 2p": {"electrons_per_atom": 3.2, "centre_eV": -4.33, "lower_mark_eV": -5.9, "upper_mark_eV": -2.3}}, "states_at_the_fermi_level_per_eV_per_atom": 0.59, "mean_states_per_eV_per_atom_in_ranges_from_the_fermi_level": {"−1.5 to 0 eV": 0.57, "−0.3 to 0 eV": 0.49, "0 to 0.3 eV": 0.67, "0 to 1.5 eV": 0.54}, "shares_at_the_fermi_level_percent": {"Nb 4d": 68, "Ni 3d": 19, "C 2p": 5, "the rest": 8}, "states_at_the_fermi_level_per_eV_per_atom_of_its_element": {"Nb 4d": 0.7, "Ni 3d": 0.79, "C 2p": 0.1}}, "structure": {"cell": {"a": 3.214, "b": 10.491, "c": 11.159}, "sites": [["Nb", "4a", 0, 0, 0], ["Nb", "4c", 0, 0.4285, 0.25], ["Nb", "8f", 0, 0.2659, 0.609], ["Ni", "4c", 0, 0.1104, 0.25], ["C", "8f", 0, 0.3648, 0.0633]], "relaxed_in": "r²SCAN", "starting_structure": "a calculated one from the Alexandria database"}, "ground_state": {"method": "r²SCAN", "program": "our DFT code", "energy_above_hull_meV_per_atom": 21, "magnetic_order": "none"}, "notes_on_the_results": {"notes": ["Within 1.5 eV of the Fermi level the density of states, per eV and atom and averaged over about 0.1 eV, is highest (0.74) at the lower end of that range. Within 1.5 eV of the Fermi level it is lowest (0.39) at +0.45 eV."]}, "run_times": {"this_property": ["Our DFT code, r²SCAN single point with density of states (14 atoms, 576 k-points, 2,646-point k-mesh for the density of states): 56 s on 16 vCPUs (AMD EPYC)."]}}